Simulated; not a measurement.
{"property": "XPS core-level shifts at a defect", "host": "wurtzite GaN", "formula": "GaN", "space_group": "P6_3mc", "defect": "Ge on a site of Ga next to Sc on a site of Ga", "symbol": "Ge_Ga–Sc_Ga(+1)", "charge": 1, "series": ["Core-level shifts of Ge in wurtzite GaN", "Core-level shifts of Sc in wurtzite GaN", "Core-level shifts of the host's atoms around a guest on a site of Ga next to Sc on a site of Ga in wurtzite GaN"], "method": "Every value is calculated by DFT, and not measured, in the plane-wave PAW program VASP 6.6.1. The cell has 156 sites, on a lattice from r²SCAN in our DFT code, with one mean-value k-point, a cutoff of 410 eV, a finer grid for the density than usual and the PAW files Ga_d_GW, Ge_d_GW, N and Sc_sv. The start is the lowest state of this charge in an earlier search of many sites, shapes and spins, in r²SCAN and HSE06. Its relaxation is in the meta-GGA r²SCAN, as a closed shell. That state's bonds, charges and core levels are used to choose at most three atoms, within 5.5 Å of the defect. On that structure, r²SCAN, the screened hybrid HSE06 and the GGA PBEsol give each one's binding energy as the difference of two total energies (ΔSCF), without and with a whole core hole. Its electron leaves the cell, the valence electrons relax, and the atoms and the other core electrons are held. The hole has no spin, and there is no spin–orbit coupling. Such an energy holds a constant of the PAW file, so only its shift is given, from a reference in the same supercell. Our own code aligns each cell with the perfect one by its far atoms' core levels, and takes out the potential of a charged defect's images, as Kumagai and Oba's point charges (Phys. Rev. B 89, 195205) in the crystal's calculated static permittivity. Bader charges are from critic2, with the smooth valence density summed in the whole density's basins, so they can differ from all-electron ones. The warm-ups start from neutral atoms' density, which in a charged cell draws a harmless warning from VASP's mixer (BRMIX).", "definitions": "A positive shift is to a higher binding energy. It's that between two peaks of one sample, with one Fermi level, in the limit of few defects. A defect that moves the Fermi level also moves all the peaks together, which isn't counted. A charged defect's own potential is counted, with no screening by free carriers or by a nearby defect of the other sign. The initial-state part is from the Kohn–Sham core level in the ground state, and the screening part is the rest, which is negative where the electrons screen the hole better than at the reference. The final state is the one that an SCF with a closed shell reached, and there are no satellites, widths or intensities. Few atoms lie beside a dilute defect, so a shift doesn't show that its peak could be seen. A small v is a vacancy.", "lab_check": "This method missed its lab check, whose mark was a mean miss of 25%. On 36 shifts of a host's atom with one or two known bonds changed, r²SCAN's mean miss was 0.63 eV, or 56% of the measured shifts' mean size (59% in HSE06 and 52% in PBEsol). Of the 34 that were measured at 0.3 eV or more, it gave 33 the right sign and 1 almost no shift, but it gave the smaller shift of Si–H in silicon the wrong sign. All are lines of O, C, Si, Ge or As, so no metal's line was checked, and none was measured at a lone defect in a bulk crystal. They are of the same bond at a surface, at an interface or in a film, where its strain, screening and charge differ. Our shift was too large in 13 of the 14 where our defect was charged (mostly O–H), and too small in 15 of the 22 where it was neutral. On 6 shifts between two forms of a guest, mostly in heavily doped or implanted samples, r²SCAN's mean miss was 2.55 eV (89%), with every sign right. Most of that miss is from two shifts in SiO₂ between forms of opposite charge, which it made about 2.5 times too large.", "known_error": "In our tests in r²SCAN, a cell about twice as large moved 35 shifts at 16 charged defects by a mean 0.02 eV (1.5% of their mean size) and at most 0.08, and 12 shifts at 6 neutral ones by a mean 0.04 eV (6%) and at most 0.15, at a deep defect in silicon. A cutoff of 600 eV with harder PAW files for the light elements moved 20 shifts by a mean 0.01 eV (0.7%). Like atoms' core levels in the perfect cells differ by up to 0.04 eV, and mostly by under 0.01, so a shift of under 0.1 eV means little. Searching 61 defects again, with three times the random moves, found a lower state at 7 of their 183 stable charges (4%).", "lines": [{"line": "Ge 2p", "atom": "Ge1", "which": "the defect's own Ge", "neighbours_in_r²SCAN": "4 N at 1.86 to 1.89 Å", "Bader_charge_in_r²SCAN_e": 2.03, "against": "the line of Ge_Ga(+1) in the same crystal", "shift_eV": {"r²SCAN": -0.07, "HSE06": -0.06, "PBEsol": -0.07}, "agreement_between_methods": "The three methods agree that it's within 0.1 eV of zero. They span 0.01 eV.", "parts_in_r²SCAN_eV": {"initial_state": -0.07, "screening": 0.0}, "alignment_and_images_included_in_r²SCAN_eV": 0.0, "reference_sites_in_r²SCAN": [{"neighbours": "4 N at 1.88 to 1.89 Å", "Bader_charge_e": 2.03}]}, {"line": "Sc 2p", "atom": "Sc2", "which": "the defect's own Sc", "neighbours_in_r²SCAN": "4 N at 2.05 to 2.10 Å", "Bader_charge_in_r²SCAN_e": 1.88, "against": "the line of Sc_Ga(0) in the same crystal", "shift_eV": {"r²SCAN": 0.51, "HSE06": 0.52, "PBEsol": 0.49}, "agreement_between_methods": "The three methods agree on the sign. They span 0.03 eV, or 6% of their mean size.", "parts_in_r²SCAN_eV": {"initial_state": 0.52, "screening": -0.01}, "alignment_and_images_included_in_r²SCAN_eV": 0.31, "reference_sites_in_r²SCAN": [{"neighbours": "4 N at 2.06 to 2.07 Å", "Bader_charge_e": 1.87}]}, {"line": "N 1s", "atom": "N3", "which": "the N whose bonds the defect changes most, or one of several such, which is on or near a site of its own, 1.9 Å from the nearest part of the defect", "neighbours_in_r²SCAN": "1 Ge at 1.86 Å, 2 Ga at 1.97 to 1.98 Å and 1 Sc at 2.10 Å", "Bader_charge_in_r²SCAN_e": -1.67, "against": "the line of N in the perfect crystal", "shift_eV": {"r²SCAN": 0.56, "HSE06": 0.58, "PBEsol": 0.52}, "agreement_between_methods": "The three methods agree on the sign. They span 0.06 eV, or 11% of their mean size.", "parts_in_r²SCAN_eV": {"initial_state": 0.5, "screening": 0.06}, "alignment_and_images_included_in_r²SCAN_eV": 0.32, "reference_sites_in_r²SCAN": [{"neighbours": "4 Ga at 1.95 Å", "Bader_charge_e": -1.61}]}], "structure_in_r²SCAN": {"shape": "One Ge lies on a 4-fold site of Ga, with 4 N at 1.86 to 1.89 Å. One Sc lies on a 4-fold site of Ga, with 4 N at 2.05 to 2.10 Å. Those two atoms are 3.24 Å apart.", "largest_force_eV_per_Å": 0.03, "triplet_above_the_closed_shell_at_this_structure_and_k_point_eV": 3.15, "nearest_and_most_shifted_atoms": {"columns": "atom, x, y and z (Å from the defect's middle), Bader charge (e), and initial-state shift (eV; Ga 2p, Ge 2p, N 1s and Sc 2p) from its own site in the perfect crystal, or for one of the defect's own atoms from its reference", "rows": ["Ge1 -0.815 -1.401 0.021 +2.03 -0.07", "Sc2 0.815 1.401 -0.021 +1.88 +0.52", "N3 -0.892 0.339 -0.627 -1.67 +0.50", "N4 -2.343 -2.294 -0.593 -1.61 +0.91", "N5 0.749 -2.258 -0.592 -1.61 +0.97", "N6 -0.790 -1.376 1.911 -1.61 +0.94", "N7 0.809 3.348 -0.648 -1.66 -0.15", "N8 2.499 0.417 -0.643 -1.66 -0.08", "N9 0.811 1.387 2.044 -1.66 -0.01", "N10 0.804 1.387 -3.154 -1.62 +0.48", "Ga11 -2.378 -2.295 -2.589 +1.62 +0.47", "Ga12 0.810 3.268 -2.585 +1.61 +0.27", "Ga13 -3.988 -1.363 0.034 +1.62 +0.48", "Ga14 -2.397 -2.304 2.620 +1.62 +0.47", "Ga15 2.434 0.455 -2.582 +1.61 +0.30", "Ga16 -2.376 -4.166 0.040 +1.62 +0.43", "Ga17 -0.812 0.446 -2.603 +1.61 +0.49", "Ga18 -2.429 1.380 0.036 +1.61 +0.49", "Ga19 2.431 -1.379 0.035 +1.61 +0.49", "Ga20 -0.790 0.483 2.632 +1.61 +0.49"]}, "references": {"Ge_Ga(+1)": "One Ge lies on a 4-fold site of Ga, with 4 N at 1.88 to 1.89 Å.", "Sc_Ga(0)": "One Sc lies on a 4-fold site of Ga, with 4 N at 2.06 to 2.07 Å."}, "primitive_cell_Å": ["3.1839 0.0000 0.0000", "-1.5920 2.7574 0.0000", "0.0000 0.0000 5.1846"], "supercell_matrix": [[3, -1, 1], [-2, -3, 2], [1, -2, -2]], "nearest_image_Å": 12.6}, "run_times": ["r²SCAN relaxation in VASP, with core levels and a triplet's single point, 3 runs (156 atoms): 599 to 1,229 s each on 16 vCPUs (AMD EPYC, Intel Xeon).", "r²SCAN relaxation of the perfect cell in VASP, with core levels (156 atoms): 701 s on 16 vCPUs (AMD EPYC).", "r²SCAN single point in VASP, and its Bader charges in critic2, 4 runs (156 atoms): 527 to 809 s each on 16 vCPUs (AMD EPYC).", "r²SCAN single points without a core hole and with each, in VASP, from a semilocal warm-up, 4 runs (156 atoms): 970 to 3,338 s each on 16 vCPUs (AMD EPYC, Intel Xeon).", "HSE06 single point without a core hole, in VASP, from a semilocal warm-up, 4 runs (156 atoms): 2,780 to 3,052 s each on 16 vCPUs (AMD EPYC, Intel Xeon).", "HSE06 single point with a core hole, in VASP, from a semilocal warm-up, 6 runs (156 atoms): 1,786 to 4,185 s each on 16 vCPUs (AMD EPYC, Intel Xeon).", "PBEsol single points without a core hole and with each, in VASP, from a semilocal warm-up, 4 runs (156 atoms): 486 to 2,109 s each on 16 vCPUs (AMD EPYC).", "PBEsol single point without a core hole, in VASP, from a semilocal warm-up (156 atoms): 181 s on 16 vCPUs (Intel Xeon)."]}